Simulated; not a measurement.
{"formula": "La4PtAg2In", "space_group": "R-3m", "property": "plasma frequency and Fermi velocity", "method": {"name": "r²SCAN", "program": "The DFT code and BoltzTraP2 26.3.1", "known_error": "In our tests on 28 metals, its plasma frequencies missed the measured ones by 13% in the median and were mostly too high, most of all in the magnets Fe and FeSn, at 1.7 and 2.6 times the measured."}, "notes": ["BoltzTraP2 interpolated the bands from 663 irreducible k-points. The sums over the Fermi surface are at 300 K, without spin–orbit coupling. The plasma frequency is Drude's, unscreened. All electrons are taken to have one mean free path λ, which isn't calculated. Correlations that make electrons heavier are left out."], "values": {"plasma_frequency_eV": 3.44, "rms_fermi_velocity_1e5_m_per_s": 4.32, "resistivity_times_mean_free_path_1e-16_ohm_m2": 19.0, "lowest_plasma_frequency_eV": 3.13, "highest_plasma_frequency_eV": 3.58, "resistivity_times_mean_free_path_along_best_axis_1e-16_ohm_m2": 17.4, "resistivity_times_mean_free_path_along_worst_axis_1e-16_ohm_m2": 23.3}, "structure": {"cell": {"a": 5.393, "c": 26.204}, "sites": [["La", "6c", 0, 0, 0.1137], ["La", "6c", 0, 0, 0.3678], ["Pt", "3a", 0, 0, 0], ["Ag", "6c", 0, 0, 0.2369], ["In", "3b", 0, 0, 0.5]], "relaxed_in": "r²SCAN", "starting_structure": "a calculated one from the Alexandria database"}, "ground_state": {"method": "r²SCAN", "program": "dft", "energy_above_hull_meV_per_atom": 17, "magnetic_order": "none"}, "notes_on_the_results": {"notes": ["The plasma frequency is 3.58 eV in the ab plane and 3.13 along c, with a root mean square of 3.44. On their own k-mesh, these sums have 0.67 states per eV and atom at the Fermi level.", "The resistivity times λ is 17.4 × 10⁻¹⁶ Ω m² in the ab plane and 23.3 along c, with a harmonic mean of 19.0."]}, "run_times": {"this_property": ["r²SCAN single point with band energies (8 atoms, 242 k-points, bands at 48 k-points): 23 s on 4 vCPUs (AMD EPYC).", "r²SCAN single point with band energies, 6 runs (8 atoms, 242 k-points): from 9 s (bands at 98 k-points) to 27 s (bands at 663 k-points) on 16 vCPUs (AMD EPYC), summing to 1.9 min.", "BoltzTraP2, band interpolation and Boltzmann transport, 4 runs (8 atoms, 6 bands): from 3 s (48 irreducible k-points) to 5 s (663 irreducible k-points) on 4 vCPUs (AMD EPYC), summing to 15 s.", "Together these used 33 vCPU-minutes."]}}